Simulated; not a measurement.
{"formula": "Ni5Pt", "space_group": "Amm2", "property": "magnetic ground state among collinear orders", "method": {"name": "r²SCAN", "program": "dft", "known_error": "On metals of V to Ni other than oxides and halides in our tests, it told rightly whether a magnet has a net moment or is an antiferromagnet in 82 of 96, made strong magnets' net moments 14% too large on average, and gave moments to 13 of 22 that have no magnetic order. Its competing phases and elements may have used any of our builds. Put on one zero, their energies agreed within 0.13 meV per atom in nine of ten, but about one magnetic run in fifty ended in another state."}, "notes": ["The moments are spins alone, and a site's is that within a sphere whose radius is about 0.4 of its atom's shortest bond.", "A label such as Ni1 counts that element's sites, in the structure's order.", "The values with spin–orbit coupling rest on a further run, with no atom moved and the spins started along c. All the others leave it out.", "Moments that are too large can reverse the polarisation's sign, as they do in iron.", "In our tests r²SCAN made most magnetic metals' net moments too large, a few by over half. A weak moment can be several times too large, and even a large one may not be real."], "caution": "Some of these results are doubtful; see the notes after them.", "structure": {"cell": {"a": 4.144, "b": 2.582, "c": 12.954}, "sites": [["Ni", "2a", 0, 0, 0], ["Ni", "2a", 0, 0, 0.3257], ["Ni", "2a", 0, 0, 0.6606], ["Ni", "2b", 0.5, 0, 0.2098], ["Ni", "2b", 0.5, 0, 0.5547], ["Pt", "2b", 0.5, 0, 0.8819]], "relaxed_in": "r²SCAN", "starting_structure": "a calculated one from the Alexandria database"}, "values": {"magnetic_order": "ferromagnetic", "kind_of_order_is_decided_in_this_method": true, "net_moment_μB_per_formula_unit": 4.14, "magnetisation_T": 0.7, "site_moments_μB": {"Ni1": 0.86, "Ni2": 0.85, "Ni3": 0.85, "Ni4": 0.81, "Ni5": 0.79, "Pt": 0.35}, "spin_polarisation_at_fermi_level_percent": -77, "with_spin_orbit": {"sizes_of_spin_moments_μB": {"Ni": 0.85, "Pt": 0.36}, "net_spin_moment_μB_per_formula_unit": 4.23}, "without_it_on_the_same_k_points": {"sizes_of_spin_moments_μB": {"Ni": 0.85, "Pt": 0.36}, "net_spin_moment_μB_per_formula_unit": 4.28}, "list_of_orders": [{"order": "parallel spins", "energy_meV_per_magnetic_atom": 0}, {"order": "no moments", "energy_meV_per_magnetic_atom": 123}]}, "ground_state": {"method": "r²SCAN", "program": "dft", "energy_above_hull_meV_per_atom": 81}, "notes_on_the_results": {"notes": ["By their coarse meshes of k-points, the list's energies can be several meV off.", "The polarisation is averaged over about 0.1 eV, and is negative since it favours the minority spin.", "Another structure of this formula, one from Alexandria in space group Cmmm, lies 73 meV per atom below the crystal.", "This is the lowest state found from 13 collinear starts. The list's distances and energies, per Ni, are from rougher runs with fewer k-points, on the structure relaxed from parallel spins. With the two compared states relaxed and with the full k-points, the best other state lies 118 meV per Ni higher."]}}